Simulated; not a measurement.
{"formula": "Cu2InAlSe4", "space_group": "I-4", "property": "point defect", "of": {"defect": "Mg on Al's site"}, "method": {"name": "r²SCAN supercell at one k-point, searched from several starting structures in PBEsol, corrected for its size, and set against HSE06's band edges", "program": "VASP 6.6.1, with our DFT code for the band edges and the permittivity, and pydefect 0.10.1 for the correction", "known_error": "Twenty-four acceptors' levels were 0.26 eV from measured ones on average, and mostly too deep; formation energies were 0.5 eV off for Schottky and Frenkel pairs, nearly all in halides, and a like calculation of neutral oxygen vacancies was 0.8 eV off."}, "notes": ["Charges from +1 to −1 were calculated, in a supercell of 48 atoms whose images lie 10.7 Å apart. There, at one mean-value k-point, away from Γ, VASP relaxed seven defect structures with PBEsol, and then, with r²SCAN, the best at each charge that the defect held. A relaxation stops, often at its first step in the second functional, once it is predicted to gain under 4 meV more in the first or 8 meV in the second, and that gain is counted. One that runs out of steps may have up to 50 meV left. The size correction (after Kumagai and Oba) uses a static permittivity of 10.8 to 11.3 by axis.", "The remaining notes are on the crystal's structure and ground state.", "r²SCAN puts Cu's and Ag's filled d levels too high, so such a compound's gap is typically 0.6 to 1.1 eV too narrow, and can close."], "caution": "Some of these results are doubtful; see the notes after them.", "structure": {"cell": {"a": 5.697, "c": 11.364}, "sites": [["Cu", "2a", 0, 0, 0], ["Cu", "2c", 0, 0.5, 0.25], ["In", "2b", 0, 0, 0.5], ["Al", "2d", 0, 0.5, 0.75], ["Se", "8g", 0.2337, 0.2368, 0.8681]], "relaxed_in": "r²SCAN", "starting_structure": "a calculated one from the Materials Project"}, "values": {"host_band_gap_eV": 1.47, "stable_charges": [0, -1], "transition_levels": [{"charges": "0/-1", "above_valence_band_eV": 0.13, "below_conduction_band_eV": 1.34, "kind": "probably a shallow acceptor"}], "formation_energy_with_fermi_level_at_valence_band_top_eV": {"0": 0.87, "-1": 0.99}, "formation_energy_with_fermi_level_in_mid_gap_eV": 0.26, "growth_for_these_energies": {"favours_the_defect": "most", "chemical_potentials_from_elements_at_0_K_eV": {"Mg": -2.83, "Al": -2.44}, "in_equilibrium_with": ["solid CuAlSe₂ from the Materials Project", "solid CuInSe₂ from the Materials Project", "solid MgSe from the Materials Project", "solid Cu₂InSe₃ from OQMD"]}, "unpaired_electrons": {"0": 1, "-1": 0}}, "ground_state": {"method": "r²SCAN", "program": "our DFT code", "energy_above_hull_meV_per_atom": 4, "magnetic_order": "none"}, "notes_on_the_results": {"notes": ["Aligned by the mean electrostatic potential, HSE06's valence-band top lies 0.64 eV below r²SCAN's, and its conduction-band bottom 0.13 eV above r²SCAN's, whose gap is 0.70 eV with the supercell's settings. Unless it is said below, a deep level stays put while those edges move, so its depth changes by that edge's shift.", "At a charge of 0 the hole has a wide orbital made of the band's own states, so that hole's energy is counted from the valence-band top, and moves with it from r²SCAN to HSE06.", "At a charge of −1, it has 4 Se at 2.53 Å, where Al had 4 Se at 2.41 Å. At a charge of 0, with one unpaired electron, it has 4 Se at 2.54 Å, where Al had 4 Se at 2.41 Å.", "These energies put the crystal 4 meV per atom above its competing phases of other formulas, which is within the functional's error, so it is taken as level with them, which narrows the chemical potentials' range or fixes them.", "With the Fermi level less than 0.48 eV below the conduction-band bottom its energy is below zero, so it would form until it had pushed the Fermi level back.", "The level (0/−1) is probably shallow, since nearly all of its depth is the correction for the cell's size. Only the nearest neighbours are listed, so longer bonds may be left out."]}, "run_times": {"this_property": ["Our DFT code, r²SCAN single point (8 atoms, 4×4×4 k-mesh): 9 s on 4 vCPUs (Intel Xeon Platinum 8488C).", "Our DFT code, HSE06 single point (8 atoms, 75 k-points): 30 s on 16 vCPUs (Intel Xeon).", "Our DFT code, r²SCAN single point with band energies (8 atoms, 5×5×5 k-mesh, bands at 4 k-points): 11 s on 4 vCPUs (Intel Xeon 6975P-C).", "Our DFT code, r²SCAN DFPT Γ-point phonons, permittivity and Born charges with their ground state (8 atoms, 200 k-points, further k-points of its own for the field's response): 2.2 min on 16 vCPUs (AMD EPYC).", "pydefect, finite-size charge corrections, 6 runs: 1 to 2 s each on 4 vCPUs (AMD EPYC), summing to 11 s.", "Its runs, timed or not, include those on the perfect crystal, and any on an element, but not those behind its hull of competing phases."]}}